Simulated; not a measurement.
{"material": "amorphous Ti₄₆P₂₄Ta₁₅Zr₁₅", "nominal_atomic_percent": {"P": 24.0, "Ta": 15.0, "Ti": 46.0, "Zr": 15.0}, "how_its_cells_were_made": "The learned potential PET-MAD-S 1.6 cooled 6 melts of about 100 atoms (starting temperature 2500 to 2900 K) at 27 to 32 K/ps, with its pressure corrected to DFT's, to 45% of their starting temperature, and then to 300 K in a few ps. VASP, in r²SCAN at one k-point, without spin, then relaxed each glass's atoms and volume at 0 K. So fast a quench leaves more disorder than a real glass has, and the composition may really crystallise or unmix.", "cell": "Number 4 of 6. One cell's values scatter about the glass's.", "atoms_in_the_cell": {"P": 25, "Ta": 15, "Ti": 47, "Zr": 15}, "structure": {"method": "A learned potential's quench, relaxed in r²SCAN by VASP.", "cubic_cell_side_angstrom": 11.984, "positions_angstrom": {"P": [[11.64, 3.65, 1.31], [3.98, 1.88, 1.4], [9.85, 10.11, 6.67], [7.04, 8.52, 3.8], [4.25, 10.55, 1.56], [10.33, 6.61, 2.34], [10.82, 10.39, 10.63], [3.07, 7.61, 4.85], [4.33, 2.13, 8.86], [7.99, 0.69, 9.79], [9.24, 1.89, 7.18], [4.13, 4.59, 3.44], [0.01, 7.44, 8.59], [6.3, 11.39, 5.78], [0.87, 3.03, 5.06], [0.49, 11.18, 3.3], [7.85, 4.26, 4.44], [5.58, 8.24, 9.34], [6.38, 5.11, 7.65], [9.68, 1.24, 3.61], [8.81, 7.12, 10.51], [1.55, 10.34, 10.48], [0.59, 0.44, 7.65], [6.87, 4.77, 0.21], [4.06, 7.56, 11.77]], "Ta": [[11.85, 9.58, 5.06], [9.55, 8.47, 3.91], [3.09, 11.98, 11.58], [9.85, 8.85, 8.92], [0.26, 11.11, 0.64], [9.57, 2.76, 9.77], [5.84, 0.33, 0.52], [0.05, 3.87, 10.81], [4.84, 5.71, 1.23], [8.29, 10.97, 4.4], [7.89, 0.81, 2.08], [10.43, 5.63, 9.33], [10.18, 7.43, 6.63], [0.25, 0.81, 10.23], [7.39, 6.57, 5.54]], "Ti": [[5.06, 9.41, 4.93], [3.08, 2.45, 3.97], [6.69, 7.34, 11.63], [0.21, 4.72, 3.45], [7.49, 10.0, 1.66], [2.56, 5.15, 5.25], [2.46, 5.72, 11.3], [10.35, 3.08, 5.1], [4.96, 2.93, 11.29], [1.56, 7.27, 6.81], [5.64, 0.3, 9.75], [2.38, 9.18, 0.56], [7.62, 7.15, 8.36], [2.55, 6.81, 2.37], [0.27, 8.2, 10.94], [0.48, 7.15, 4.36], [11.47, 2.82, 8.12], [0.11, 1.71, 3.02], [7.75, 4.83, 9.87], [1.59, 5.41, 8.79], [4.01, 4.37, 7.89], [4.86, 9.91, 11.12], [0.22, 6.11, 0.83], [5.52, 3.95, 5.55], [7.95, 11.69, 7.48], [11.89, 5.07, 6.5], [0.26, 9.96, 8.19], [2.59, 9.56, 3.36], [2.5, 0.16, 2.26], [5.34, 10.2, 7.84], [7.69, 2.41, 11.67], [6.78, 2.6, 8.36], [7.57, 9.12, 6.43], [2.46, 3.03, 10.13], [9.56, 4.99, 0.1], [7.62, 1.73, 5.17], [0.09, 8.75, 2.22], [10.13, 10.97, 2.43], [10.46, 1.68, 0.57], [5.15, 6.68, 3.96], [5.25, 8.37, 1.88], [9.91, 5.68, 4.62], [1.38, 1.87, 0.44], [9.02, 11.68, 11.83], [4.84, 1.15, 6.65], [10.2, 11.97, 8.76], [9.4, 3.55, 2.56]], "Zr": [[7.66, 6.32, 2.42], [6.12, 3.23, 2.42], [2.66, 9.7, 6.47], [2.91, 11.78, 8.73], [2.43, 4.05, 1.54], [7.52, 9.92, 10.08], [5.03, 5.74, 10.0], [10.88, 0.29, 5.67], [2.12, 0.15, 5.2], [2.82, 8.26, 9.32], [4.68, 7.15, 6.97], [5.23, 0.23, 3.53], [2.17, 2.52, 7.24], [8.88, 4.5, 7.11], [9.77, 8.56, 0.47]]}}, "density": {"method": "The volume that VASP's r²SCAN gave after the learned potential's quench.", "known_error": "Against 31 measured amorphous metals it was 3% high on average, and its root-mean-square error in a change was 9%.", "g_per_cm3": 6.86}, "resistivity": {"method": "Calculated by the Kubo–Greenwood formula, in r²SCAN without spin, by our plane-wave PAW DFT code, at 500 eV on a shifted 3×3×3 mesh. The formula's delta function is broadened to a half-width of 0.1 eV at 1/e of its height. The conductivity is averaged over the axes. The structure is VASP's relaxed one, with no thermal motion, so the temperature enters only by the Fermi function. Spin–orbit coupling, localisation beyond the cell, and a real sample's impurities, voids and surfaces are left out.", "known_error": "It narrowly missed our bar on 93 measured amorphous metals with under 40% of Mn, Fe and Co. It was about 10% low on average, and the root-mean-square error of the logarithm was 26% (32% among films), against 53% for one constant. By a split made afterwards, the 71 that are based on transition metals give 21% against 28%, with 83% of clearly different pairs in the right order, where our bar is 85%. All ten that measure over 300 µΩ cm came out at 0.4 to 0.7 of that. Only one of the 93 held nitrogen, and none was a boride or phosphide of an early transition metal.", "cautions": ["Some of these results are doubtful; see the notes after them."], "at_300_k_microohm_cm": 217.0, "at_other_broadenings_microohm_cm": {"0.05 eV": 231.0, "0.2 eV": 203.0, "0.4 eV": 188.0}, "notes_on_the_results": {"cautions": ["In this cell, the program found no broadening at which the conductivity is level at 300 K.", "The ten checked alloys that were calculated at over 200 µΩ cm came out at 0.5 to 1.4 of their measured values, and mostly too low."]}}, "density_of_states": {"method": "Our sums over the same levels, in r²SCAN without spin, by our plane-wave PAW DFT code, each broadened by exp(−x²/s²) with s = 0.15 eV, and counting both spins.", "known_error": "It wasn't checked against measurements. A measured Sommerfeld coefficient is larger than the bare one, by the electrons' coupling to vibrations and spins.", "at_the_fermi_level_per_ev_and_atom": 0.78}, "run_times": ["r²SCAN ground state and Kubo–Greenwood sums in our DFT code (102 atoms): 259 s on 16 vCPUs (AMD EPYC)."]}